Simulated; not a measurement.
{"subject": "A step of wet etching: the Ge–Si bond of Ge(SiH₃)(OH)₂–SiH₃, attacked in water by HF, with no further water molecules", "context": "The cluster is a free molecule that stands for one site of SiGe, with no lattice to hold it. The etchant is met in dilute HF. Clusters and etchants are crossed systematically, so this needn't be a workable etch, and one step's rate isn't a film's etch rate.", "cluster_smiles": "[OH][Ge:1]([OH])([SiH3])[SiH3:2]", "etchant_smiles": "[FH:3]", "numbered_atoms": "1 is the centre, 2 leaves it, and 3 or an atom like it attacks. Protons on N, O, S and halogens are free to move, so the names are of the starting forms.", "total_charge": 0, "method": {"search": "A learned potential (OrbMol-v2), with a correction for the solvent that we fitted to DFT, searched at random for the complexes, intermediates and saddles, with protons passing directly or by way of the other molecules. It kept only paths on which the named etchant breaks the named bond, though a water may bind the centre too, and which leave the cluster's other bonds whole. So an attack by another of the molecules, on another bond or on a capping group may be faster. Most of that search ran on a quicker network that we taught to copy the potential, which then refined the lowest. All structures are closed shells, so no path by way of radicals, or of the solid's own electrons and holes, was searched.", "structures_and_vibrations": "B3LYP-D4 in PySCF, in a C-PCM continuum of water with SMD's radii (but at least 2 Å for metals), then converged the lowest candidates, followed each saddle downhill to both its ends by relaxations in short steps, and gave the vibrations, by differences of its forces. Its basis is def2-SVP on H to F, and def2-TZVP on heavier atoms without the main groups' f functions, with diffuse functions on N, chalcogens and halogens. Every structure, vibration and energy here is from DFT or beyond. ", "energies": "Final energies are single points by PySCF, in the def2-TZVPD basis with density fitting, in SMD's continuum of water at 25 °C, with SMD18's radii for Br and I and at least 2 Å for each metal. Elements past Kr have def2's scalar-relativistic core potentials, and there is no other relativity, no spin–orbit coupling and no counterpoise correction. The second continuum is C-PCM, with 1.2 times the van der Waals radii (1.32 Å for H, and at least 2.4 Å for metals) and no surface tensions. The values in a vacuum are on the same structures. There most ions with two or more negative charges don't bind their last electrons, which only the basis holds in. CCSD(T) is a composite estimate of its basis limit in a vacuum, with ωB97M-V's solvation energy added: Hartree–Fock in quadruple zeta, MP2's correlation extrapolated from triple and quadruple zeta (both by PySCF), and Psi4's DLPNO-CCSD(T) less its local MP2 in triple zeta, with its normal cut-offs, but for a tight one on pairs and looser ones on triples. The bases are jun-cc-pV(n+d)Z for H, B to F and Al to Cl, cc-pwCVnZ for the d block, and aug-cc-pwCVnZ less its highest diffuse shell for the heavier p block, with core potentials from Cu on. The d block's outer cores and the heavier p block's d shells are correlated, and other cores are frozen. On 14 small reactions of ours, the local approximation was 0.014 eV (0.6% of their mean size) from canonical CCSD(T) on average, and at most 0.04 eV (3%), and bound every complex a little too weakly.", "charges_and_bond_orders": "Charges, Wiberg's bond orders (both in intrinsic atomic orbitals) and frontier levels are ωB97M-V's in SMD. Atoms are numbered by their lines in that point's own structure, and angles are in degrees.", "free_energies": "A free energy adds to each method's energy the zero-point and thermal terms of a rigid rotor and harmonic oscillator, with Grimme's free-rotor entropy for soft modes, at 1 mol/L. Each state is the lowest arrangement that was found for it, with no symmetry number or entropy of conformers, so values are for one bond. Changes of conformer and of hydrogen bonds, the moves of protons away from an intermediate's centre or within the reactants' and products' complexes, and a metal's uptake of water are all taken to be fast.", "barriers_and_rates": "The barrier is the largest rise in free energy along the path, from the separate reactants, their complex, or any intermediate that is reached before that rise's top. B3LYP-D4, with estimated thermal terms, judges which minima off the path are so reached. But where such a minimum seemed deep enough to raise the barrier, and its way in lay within about 30 kJ/mol of that top, ωB97M-V at 25 °C settles it for all methods. Every method's barrier is along the path that is lowest by ωB97M-V, which needn't be its own lowest. Rates are Eyring's, with no tunnelling or recrossing. The continuum is that of pure water at 25 °C at every temperature, which is a rough stand-in for a hot or concentrated bath, and its own entropy is counted in the energy. Bringing molecules together costs a gas's entropy here, so a barrier from the separate reactants probably grows too fast with temperature, by roughly 15 kJ/mol in 100 K, and these rates give no reliable activation energy."}, "known_errors": "These calculations missed their check against measurements, in every method. On 31 measured rates of molecules in water, ωB97M-V's barriers are 13 kJ/mol (17%) off on average, which is over a hundredfold in rate. It orders 49 of 53 clearly different pairs of molecules' rates rightly, but its differences are about as far off as the measured ones are large. Against 19 etch rates of Si, Ge and their compounds, each taken as one site's barrier, it's 27 kJ/mol (30%) off, and orders only 16 of 21 clear pairs rightly, so it doesn't predict selectivities. Its 22 activation energies are 30 kJ/mol (51%) too low on average. No molecule tested an oxidation, fluoride's attack on Si, or any bond of Si or Ge but Si–O, and nothing tested HfO₂, ZrO₂, a low-k film or any III–V compound but AlN. For bonds of Ge, ωB97M-V rightly makes SiGe slower than Si in TMAH, but with a barrier 40 kJ/mol (46%) too high. That of Ge in H₂O₂ is 57 (83%) too high, which wrongly makes it slower than Si there, though it really etches far faster. In our own tests, three new searches in place of the one, with an earlier and less thorough way of following them up, moved 102 barriers by 4 kJ/mol (6%) on average, 13 of them by over 10, and by at most 26. Converging and vibrating the structures again in a triple-zeta basis on every atom moved 21 smaller cases' barriers by 1.2 kJ/mol (1.4%) on average, and by at most 4. The forces leave out the grid's response. Adding it, on a finer grid, moved 34 structures' free energies by 0.3 kJ/mol on average (0.4% of a typical barrier), and by at most 3.", "separate_reactants": {"about": "The zero of every level is the cluster alone at 1 mol/L, and the etchant together with its waters at 1 mol/L, each in the continuum.", "cluster": {"centre": "Ge2", "centre's_charge": 0.85, "centre's_neighbours": [{"atoms": "Ge2–Si5", "group": "SiH₃, which leaves", "length_ang": 2.409, "bond_order": 0.93, "charge": 0.41}, {"atoms": "Ge2–O1", "group": "OH", "length_ang": 1.83, "bond_order": 0.74, "charge": -0.89, "hydrogen_bonds_accepted": 0, "angle_from_the_leaving_atom": 109}, {"atoms": "Ge2–O3", "group": "OH", "length_ang": 1.83, "bond_order": 0.74, "charge": -0.89, "hydrogen_bonds_accepted": 0, "angle_from_the_leaving_atom": 110}, {"atoms": "Ge2–Si4", "group": "SiH₃", "length_ang": 2.398, "bond_order": 0.96, "charge": 0.44, "angle_from_the_leaving_atom": 123}], "highest_filled_eV": -9.511, "lowest_empty_eV": 0.824}, "etchant_with_its_waters": {"molecules": "HF", "highest_filled_eV": -14.328}}, "mechanism": "direct: no adduct of the new group was found to lie on the path", "lowest_path_found": [{"point": "the reactants' complex", "molecules": "GeSi₂H₈O₂ + HF", "free_energy_at_25_C_kJ_per_mol": {"ωB97M-V": -1.3, "PBE0-D3(BJ)": -5.2, "r²SCAN-D4": -5.7, "LC-ωPBE-D3(BJ)": -2.6, "CCSD(T)": 1.9, "ωB97M-V in C-PCM": -2.4}, "energy_without_thermal_terms_by_ωB97M-V_kJ_per_mol": -38.2, "centre": "Ge2", "centre's_charge": 0.84, "centre's_neighbours": [{"atoms": "Ge2–Si5", "group": "SiH₃, which leaves", "length_ang": 2.403, "bond_order": 0.95, "charge": 0.44}, {"atoms": "Ge2–O1", "group": "OH", "length_ang": 1.856, "bond_order": 0.68, "charge": -0.8, "hydrogen_bonds_accepted": 1, "angle_from_the_leaving_atom": 108}, {"atoms": "Ge2–O3", "group": "OH", "length_ang": 1.821, "bond_order": 0.77, "charge": -0.88, "hydrogen_bonds_accepted": 0, "angle_from_the_leaving_atom": 104}, {"atoms": "Ge2–Si4", "group": "SiH₃", "length_ang": 2.406, "bond_order": 0.94, "charge": 0.43, "angle_from_the_leaving_atom": 124}]}, {"point": "saddle 1", "what": "Between the two ends of its descents, Ge2–F6 forms, Ge2–Si5 breaks and H15 moves from F6 to Si5.", "unstable_mode_per_cm": "1077i", "that_mode_mostly_changes": ["F6–H15", "Si5–H15"], "free_energy_at_25_C_kJ_per_mol": {"ωB97M-V": 175.9, "PBE0-D3(BJ)": 171.8, "r²SCAN-D4": 153.6, "LC-ωPBE-D3(BJ)": 180.0, "CCSD(T)": 191.4, "ωB97M-V in C-PCM": 176.6}, "energy_without_thermal_terms_by_ωB97M-V_kJ_per_mol": 148.4, "centre": "Ge2", "centre's_charge": 1.13, "centre's_neighbours": [{"atoms": "Ge2–Si5", "group": "SiH₄, which leaves", "length_ang": 2.759, "bond_order": 0.36, "charge": 0.51}, {"atoms": "Ge2–O1", "group": "OH", "length_ang": 1.797, "bond_order": 0.77, "charge": -0.85, "hydrogen_bonds_accepted": 0, "angle_from_the_leaving_atom": 84}, {"atoms": "Ge2–O3", "group": "OH", "length_ang": 1.787, "bond_order": 0.8, "charge": -0.85, "hydrogen_bonds_accepted": 0, "angle_from_the_leaving_atom": 108}, {"atoms": "Ge2–Si4", "group": "SiH₃", "length_ang": 2.391, "bond_order": 0.91, "charge": 0.5, "angle_from_the_leaving_atom": 117}, {"atoms": "Ge2–F6", "group": "F", "length_ang": 2.462, "bond_order": 0.14, "charge": -0.71, "hydrogen_bonds_accepted": 1, "angle_from_the_leaving_atom": 71}], "other_changing_bonds": [{"atoms": "Si5–H15", "length_ang": 1.723, "bond_order": 0.47}, {"atoms": "F6–H15", "length_ang": 1.36, "bond_order": 0.18}]}, {"point": "the products' complex", "molecules": "GeSiH₅O₂F + SiH₄", "free_energy_at_25_C_kJ_per_mol": {"ωB97M-V": -49.4, "PBE0-D3(BJ)": -32.5, "r²SCAN-D4": -47.9, "LC-ωPBE-D3(BJ)": -41.2, "CCSD(T)": -39.1, "ωB97M-V in C-PCM": -46.2}, "energy_without_thermal_terms_by_ωB97M-V_kJ_per_mol": -78.1, "centre": "Ge2", "centre's_charge": 1.39, "centre's_neighbours": [{"atoms": "Ge2–Si5", "group": "SiH₄, which leaves", "length_ang": 4.113, "bond_order": 0, "charge": 0.57}, {"atoms": "Ge2–O1", "group": "OH", "length_ang": 1.785, "bond_order": 0.8, "charge": -0.86, "hydrogen_bonds_accepted": 0}, {"atoms": "Ge2–O3", "group": "OH", "length_ang": 1.785, "bond_order": 0.79, "charge": -0.87, "hydrogen_bonds_accepted": 0}, {"atoms": "Ge2–Si4", "group": "SiH₃", "length_ang": 2.401, "bond_order": 0.9, "charge": 0.43}, {"atoms": "Ge2–F6", "group": "F", "length_ang": 1.798, "bond_order": 0.58, "charge": -0.59, "hydrogen_bonds_accepted": 0}], "imaginary_modes_counted_as_real_per_cm": ["24i"]}], "barrier": {"at_25_C_kJ_per_mol": {"ωB97M-V": 177.2, "PBE0-D3(BJ)": 177.0, "r²SCAN-D4": 159.3, "LC-ωPBE-D3(BJ)": 182.5, "CCSD(T)": 191.4, "ωB97M-V in C-PCM": 178.9}, "range_over_the_methods_kJ_per_mol": 32.1, "that_range_as_percent_of_ωB97M-V's_barrier": 18, "by_ωB97M-V_it_runs": "from the reactants' complex to saddle 1", "its_parts_by_ωB97M-V_kJ_per_mol": {"energy_in_a_vacuum": 180.5, "the_continuum": 6.1, "zero_point_energy": -12.4, "thermal_enthalpy": -1.4, "minus_T_times_entropy": 4.5}, "the_same_rise_by_the_structures'_B3LYP-D4_kJ_per_mol": 186.0}, "rates": [{"celsius": 25, "barrier_by_ωB97M-V_kJ_per_mol": 177.2, "log10_of_the_rate_per_second_with_1_mol_per_L_of_etchant": {"ωB97M-V": -18.2, "PBE0-D3(BJ)": -18.2, "r²SCAN-D4": -15.1, "LC-ωPBE-D3(BJ)": -19.2, "CCSD(T)": -20.7, "ωB97M-V in C-PCM": -18.6}, "log10_of_the_dilute_rate_constant_from_the_separate_reactants_by_ωB97M-V_L_per_mol_s": -18.0}, {"celsius": 80, "barrier_by_ωB97M-V_kJ_per_mol": 182.0, "log10_of_the_rate_per_second_with_1_mol_per_L_of_etchant": {"ωB97M-V": -14.0, "PBE0-D3(BJ)": -13.4, "r²SCAN-D4": -10.7, "LC-ωPBE-D3(BJ)": -14.7, "CCSD(T)": -16.3, "ωB97M-V in C-PCM": -14.1}}], "net_reaction": {"about": "That bond's reaction with the neutral reagent, between separate molecules in the continuum with no explicit water, each at 1 mol/L but for water, which is pure. Against eight measured equilibria, ωB97M-V's net reactions are 28 kJ/mol (109%) too favourable for the four in which HF replaces a borate's OH, and 6 (47%) off on average for the rest. Against the NBS tables (Wagman et al., J. Phys. Chem. Ref. Data 11, Suppl. 2, 1982), ωB97M-V in SMD hydrates a lone HF 14 kJ/mol (43%) too weakly, and a water 4 kJ/mol (16%) too strongly, which by itself makes the side with HF too high.", "smiles": "F + [OH][Ge]([OH])([SiH3])[SiH3] >> [OH][Ge]([OH])([F])[SiH3] + [SiH4]", "free_energy_at_25_C_kJ_per_mol": {"ωB97M-V": -73.9, "PBE0-D3(BJ)": -56.6, "r²SCAN-D4": -72.8, "LC-ωPBE-D3(BJ)": -64.5, "CCSD(T)": -65.0, "ωB97M-V in C-PCM": -73.4}, "energy_without_thermal_terms_by_ωB97M-V_kJ_per_mol": -66.2}, "other_saddles_or_held_points": {"about": "These are the structures' own B3LYP-D4 energies, with no thermal terms, above the reactants' complex. None is on the paths above.", "list": [{"between": ["the reactants' complex", "an adduct"], "is_a_saddle": true, "energy_kJ_per_mol": 53.9, "changing_bonds_ang": ["Ge–F 2.28", "F–H 1.64"]}, {"between": ["an intermediate with the bond broken and nothing in its place", "an intermediate with the bond broken and nothing in its place"], "is_a_saddle": true, "energy_kJ_per_mol": 135.6, "changing_bonds_ang": ["O–H 1.17", "F–H 1.19"]}, {"between": ["the products' complex", "an intermediate with the bond broken and nothing in its place"], "is_a_saddle": true, "energy_kJ_per_mol": 144.4, "changing_bonds_ang": ["O–H 1.07", "Ge–F 2.88", "F–H 1.35"]}, {"between": ["the reactants' complex", "an intermediate with the bond broken and nothing in its place"], "is_a_saddle": true, "energy_kJ_per_mol": 204.0, "changing_bonds_ang": ["Ge–Si 2.76", "Si–H 1.67", "F–H 1.46"]}, {"between": ["the reactants' complex", "an intermediate with the bond broken and nothing in its place"], "is_a_saddle": true, "energy_kJ_per_mol": 205.4, "changing_bonds_ang": ["Ge–Si 2.77", "Si–H 1.68", "F–H 1.46"]}]}, "starts_in_the_search": 14348, "series": ["Ge–SiH₃, with OH or SiH₃ on the centre, in which what changes is the number of SiH₃ groups on the centre", "Ge(SiH₃)–SiH₃, with H or OH on the centre, in which what changes is the number of OH groups on the centre", "Ge(SiH₃)–SiH₃, with OH or F on the centre, in which what changes is the number of F groups on the centre", "M(OH)₂ with two M′H₃ groups, one of which leaves, in which what changes is the elements M and M′", "Ge(SiH₃)(OH)₂–SiH₃ with each etchant"], "structures_ang": {"the separate cluster": ["O -0.869 -1.745 0.795", "Ge -0.064 -0.153 0.389", "O 0.074 0.758 1.970", "Si 2.197 -0.765 -0.128", "Si -1.464 1.079 -1.136", "H -1.830 -1.659 0.901", "H -0.764 1.171 2.234", "H 2.761 -1.532 1.010", "H 2.994 0.466 -0.354", "H 2.204 -1.599 -1.355", "H -0.835 2.392 -1.423", "H -1.609 0.303 -2.392", "H -2.795 1.282 -0.510"], "the reactants' complex": ["O -0.689 -1.241 0.869", "Ge 0.122 0.287 0.196", "O -0.602 1.663 1.145", "Si -0.606 0.316 -2.096", "Si 2.427 0.273 0.877", "F -3.002 -1.899 0.367", "H -0.466 -1.427 1.796", "H -1.514 1.864 0.878", "H -2.085 0.423 -2.127", "H 0.009 1.488 -2.763", "H -0.164 -0.938 -2.752", "H 3.055 1.544 0.440", "H 2.483 0.151 2.355", "H 3.105 -0.880 0.238", "H -2.071 -1.624 0.577"], "saddle 1": ["O 0.572 2.055 -0.266", "Ge -0.434 0.577 -0.079", "O -1.610 0.762 -1.411", "Si -1.062 0.129 2.184", "Si 1.787 -0.736 -1.056", "F -0.940 -1.825 -0.262", "H 0.593 2.394 -1.178", "H -2.143 -0.045 -1.515", "H -0.084 -0.855 2.693", "H -1.011 1.398 2.944", "H -2.432 -0.419 2.108", "H 2.674 -0.279 0.035", "H 1.874 0.123 -2.256", "H 2.030 -2.161 -1.388", "H 0.185 -1.119 -0.552"], "the products' complex": ["O 1.092 2.977 0.854", "Ge 0.310 1.473 0.297", "O -0.661 2.139 -1.044", "Si -0.730 0.008 1.890", "Si 0.160 -2.151 -1.643", "F 1.633 0.591 -0.543", "H 1.538 2.874 1.711", "H -1.206 1.460 -1.475", "H -1.666 -0.852 1.133", "H 0.349 -0.774 2.531", "H -1.439 0.872 2.859", "H -0.599 -3.355 -2.067", "H -0.715 -0.959 -1.761", "H 0.582 -2.315 -0.231", "H 1.352 -1.989 -2.510"]}, "run_times": ["search by a learned potential (OrbMol-v2) plus a model of solvation, 2 runs (13 to 15 atoms): 35 to 1,375 s each on 16 vCPUs (AMD EPYC).", "convergence of saddles, with the descents to their ends, by B3LYP-D4 in C-PCM water, in PySCF, 7 runs (15 atoms): 116 to 925 s each on 4 vCPUs (AMD EPYC, Intel Xeon).", "relaxation of the lowest candidates by B3LYP-D4 in C-PCM water, in PySCF, 6 runs (2 to 15 atoms): 12 to 249 s each on 4 vCPUs (AMD EPYC, Intel Xeon).", "vibrations by B3LYP-D4 in C-PCM water, in PySCF, 4 runs (13 to 15 atoms): 110 to 253 s each on 16 vCPUs (AMD EPYC, Intel Xeon).", "def2-TZVPD single points in PySCF, in four functionals in SMD water, and in ωB97M-V also in C-PCM and a vacuum, 10 runs (2 to 15 atoms): 11 to 216 s each on 4 vCPUs (AMD EPYC).", "search by a learned potential (OrbMol-v2) plus a model of solvation, 3 runs (2 to 10 atoms): 11 to 65 s each on 4 vCPUs (AMD EPYC).", "vibrations by B3LYP-D4 in C-PCM water, in PySCF, 3 runs (2 to 10 atoms): 7 to 150 s each on 4 vCPUs (AMD EPYC)."]}